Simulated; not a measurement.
{"formula": "Tl3HgZn2F9", "space_group": "P-3m1", "property": "electric field gradients and quadrupole couplings", "method": {"name": "r²SCAN", "program": "dft", "known_error": "These runs use's own PAW data, which differ from the ground state's."}, "notes": ["The gradients are for atoms at rest. Vzz is the tensor's principal value of largest size. A coupling is the size of eQVzz/h, for the isotope's tabulated quadrupole moment Q (Stone, IAEA, INDC(NDS)-0833, 2021). A site's number counts its element's sites in the structure's order.", "Spin–orbit coupling is left out, which can move the gradients at and beside Tl and Hg. In our tests it moved some heavy elements' by next to nothing, and Bi's in Bi₂Se₃ by over half.", "We haven't compared a gradient at Tl1, Tl2 and Hg with measurement, so the known error doesn't cover it.", "The remaining notes are on the crystal's structure and ground state.", "Without spin–orbit coupling, the gap in r²SCAN of a halide of Tl or Pb is typically about 10% too narrow.", "With spin–orbit coupling a gap in r²SCAN is usually too narrow, so it needn't be nearer the real one than the gap without."], "values": {"sites": {"Tl1": {"Vzz_1e21_V_per_m2": -0.083, "asymmetry": 0.0}, "Tl2": {"Vzz_1e21_V_per_m2": 1.05, "asymmetry": 0.0}, "Hg": {"Vzz_1e21_V_per_m2": -4.86, "asymmetry": 0.0, "Vzz_axis": "along c", "isotope": "201Hg", "quadrupole_coupling_size_MHz": 45.5, "highest_NQR_line_MHz": 22.7}, "Zn": {"Vzz_1e21_V_per_m2": 0.35, "asymmetry": 0.0, "isotope": "67Zn", "quadrupole_coupling_size_MHz": 1.03, "highest_NQR_line_MHz": 0.308}, "F1": {"Vzz_1e21_V_per_m2": 9.05, "asymmetry": 0.06}, "F2": {"Vzz_1e21_V_per_m2": 9.97, "asymmetry": 0.05}}}, "structure": {"cell": {"a": 5.97, "c": 7.424}, "sites": [["Tl", "1a", 0, 0, 0], ["Tl", "2d", "1/3", "2/3", 0.3292], ["Hg", "1b", 0, 0, 0.5], ["Zn", "2d", "1/3", "2/3", 0.8486], ["F", "3e", 0.5, 0, 0], ["F", "6i", 0.1761, 0.8239, 0.6874]], "relaxed_in": "r²SCAN", "starting_structure": "a calculated one from the Alexandria database"}, "ground_state": {"method": "r²SCAN", "program": "dft", "energy_above_hull_meV_per_atom": 5, "magnetic_order": "none"}, "run_times": {"this_property": ["r²SCAN single point with electric field gradients (15 atoms, 240 k-points): 21 s on 4 vCPUs (Intel Xeon)."]}}